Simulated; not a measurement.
{"formula": "Ni2Si", "space_group": "Pnma", "property": "relaxed structure and ground state", "method": {"name": "MS2", "program": "VASP 6.6.1", "in_general": "The crystal is relaxed with density functional theory in VASP, a plane-wave PAW code, using MS2, a meta-GGA functional, with spin. DFT starts from a learned potential's guess (PET-MAD or PET-OMat) where that lies near the starting structure, and from the starting structure too where the guess goes far. A few collinear magnetic orders are tried wherever a moment survives, and the relaxation keeps the starting symmetry unless such an order lowers it. All this is at 0 K, for perfectly ordered crystals, without zero-point energy, spin–orbit coupling, a Hubbard U or long-range dispersion forces. VASP gives the energies, forces and stresses, and our own optimiser moves the atoms and the cell, with the stress corrected for the finite cutoff. In our tests, runs on one structure settled in states up to 0.17 eV per atom apart, and volumes were up to 8% too small."}, "values": {"volume_Å3_per_atom": 10.6, "density_g_per_cm3": 7.6, "formation_energy_eV_per_atom": -0.439, "band_gap_eV": 0.0, "magnetic_order": "none"}, "structure": {"cell": {"a": 4.919, "b": 3.691, "c": 7.007}, "sites": [["Ni", "4c", 0.045, 0.25, 0.2064], ["Ni", "4c", 0.1698, 0.25, 0.5606], ["Si", "4c", 0.2072, 0.25, 0.8863]], "relaxed_in": "MS2", "starting_structure": "a measured one from the Crystallography Open Database", "before_relaxation": {"space_group": "Pnma", "cell": {"a": 4.99, "b": 3.72, "c": 7.06}, "sites": [["Ni", "4c", 0.042, 0.25, 0.203], ["Ni", "4c", 0.175, 0.25, 0.563], ["Si", "4c", 0.237, 0.25, 0.886]]}}, "measured": ["Measured at an unlisted temperature: a = 4.990 Å, b = 3.720 Å and c = 7.060 Å (Toman, Acta Crystallographica 5, 329, 1952; COD 2310985). The relaxed volume is 2.9% smaller. In the measured cell, the relaxed fractional coordinates put every atom within 0.15 Å of its measured place."], "notes_on_the_results": {"notes": ["Relaxed Ni₂Si: space group Pnma, 12 atoms in the primitive cell, 10.60 Å³ per atom, 7.60 g/cm³", "Neighbours: Ni1 has 5 Si (2 at 2.32, 1 at 2.38 and 2 at 2.55 Å) and 8 Ni at 2.53 to 2.68 Å. Ni2 has 5 Si (3 at 2.29, 1 at 2.31 and 1 at 2.67 Å) and 8 Ni at 2.53 to 2.68 Å. Si has 10 Ni at 2.29 to 2.67 Å. The shortest Si–Si distance is 3.11 Å.", "Formation energy: −0.439 eV per atom, from ferromagnetic fcc Ni (space group Fm-3m) and Si (space group Fd-3m).", "Magnetism: no moments. No lower state came from starting with parallel spins.", "Band gap (MS2): none, so it is a metal. The density of states at the Fermi level, averaged over about 0.1 eV, is 0.47 per eV per atom."]}, "run_times": {"this_calculation": ["VASP, MS2 single point, 4 runs (12 atoms, light settings): from 5.1 min (200 k-points) to 17 min (200 k-points, spin-polarised) on 4 vCPUs (AMD EPYC), summing to 43 min.", "VASP, MS2 single point (12 atoms, 360 k-points): 6.7 min on 16 vCPUs (AMD EPYC).", "The learned potential PET-OMat, finite-difference Hessian to precondition DFT's relaxation, 2 runs (12 atoms): 11 s each on 4 vCPUs.", "VASP, MS2 relaxation, 2 runs (12 atoms): 11 min (360 k-points, 3 steps) and 14 min (144 k-points, 4 steps) on 16 vCPUs (AMD EPYC).", "VASP, MS2 single point with band energies (12 atoms, 336 k-points, bands at 180 k-points): 16 min on 16 vCPUs (AMD EPYC).", "Together these used 16 vCPU-hours."]}}